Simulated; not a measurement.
{"formula": "Y2Fe4Co13", "space_group": "R3m", "property": "Bader charges", "method": {"name": "r²SCAN, with Bader's analysis of the density", "program": "our DFT code", "known_error": "In our tests on over 100 crystals, our DFT code's and VASP's mean charges of an element differed by 0.01 e in the median, and by about 0.3 e at most, in perchlorates, where our DFT code's match a calculation with all the electrons."}, "notes": ["Sites are numbered by element in the order of the structure's list, and are given only where an element's atoms differ by 0.05 e or more.", "A Bader charge is not an oxidation state: in a salt it's usually smaller, and in an alloy it also counts how the atoms share the space.", "Our own script averages the atoms' charges, and gives any maximum of the density on a bond between two like atoms of a non-metal or metalloid to those atoms.", "Electrons between the atoms, as in an electride, count as an atom's unless the density has a maximum there.", "The remaining notes are on the crystal's structure and ground state.", "r²SCAN puts the magnetic metals Cr, Fe and Co too low in energy beside many of their compounds, so one that has been made can seem unstable, most of all where that element is among its competing phases.", "r²SCAN can give a metal moments that are too large, or that the real one lacks, and can choose the wrong order."], "values": {"mean_charges_e": {"Y": 1.7, "Fe": 0.09, "Co": -0.29}, "charges_of_unlike_sites_e": {"Fe1": 0.27, "Fe2": 0.02, "Co1": -0.11, "Co2": -0.36, "Co3": -0.35, "Co4": -0.25}, "mean_basin_volumes_Å3": {"Y": 14.2, "Fe": 11.5, "Co": 13.1}}, "structure": {"cell": {"a": 8.32, "c": 12.248}, "sites": [["Y", "3a", 0, 0, 0], ["Y", "3a", 0, 0, 0.3177], ["Fe", "3a", 0, 0, 0.5679], ["Fe", "9b", 0.1701, 0.8299, 0.4939], ["Co", "3a", 0, 0, 0.7559], ["Co", "9b", 0.1675, 0.8325, 0.1491], ["Co", "9b", 0.1689, 0.8311, 0.8338], ["Co", "18c", -0.0012, 0.2889, 0.6599]], "relaxed_in": "r²SCAN", "starting_structure": "a guess, made by putting other elements into another crystal's structure, and relaxing or resizing it with learned potentials"}, "ground_state": {"method": "r²SCAN", "program": "our DFT code", "energy_above_hull_meV_per_atom": 62, "magnetic_order": "ferromagnetic"}, "run_times": {"this_property": ["Our DFT code, r²SCAN single point with Bader charges (19 atoms, 400 k-points, spin-polarised): 3.8 min on 16 vCPUs (AMD EPYC)."]}}